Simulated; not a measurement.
{"film": "amorphous In–Ga–Zn oxide (In:Ga:Zn = 2:1:1)", "defect": "one added H", "method": "Plane-wave PAW DFT in VASP 6.6.1, with the potentials In_d, Ga_d_GW, Zn, O and H, at 450 eV, in a periodic amorphous cell of about 72 metal atoms, made self-consistent at the one k-point (¼, ¼, ¼). Each run begins with a rough one in PBEsol, which in a charged cell gives a BRMIX warning, as it starts from neutral atoms. Every run is a single point at a structure that r²SCAN relaxed in our DFT code, in a cell that a learned potential had quenched. A defect's structure is a minimum from a search about one site. It needn't be the lowest there, nor its charge the stable one. The cell has one defect for about 100 O, and a uniform background cancels any charge. Its O are matched to the perfect film's by the least movement, which also names any vacant site, and a distance from the defect is from the nearest of that site and its H. r²SCAN and LAK are meta-GGAs, and HSE06 is a screened hybrid. A shift is a core electron's binding energy, as XPS sees it, less its element's mean in the perfect cell. An initial-state shift has no hole, and is that of the depth of r²SCAN's 1s level, for the metals too. A shift with the hole comes from the cost in total energy of taking an electron from one atom's O 1s, In 3d, Ga 2p or Zn 2p shell and out of the cell, while the valence electrons relax, without spin, and the atoms and the other core electrons are held. That cost less the 1s level's depth is set against its mean over eight O, or two atoms of that metal, drawn at random from the perfect cell, and the difference is added to the initial-state shift. A defect's cell is aligned with the perfect one on the levels of the half of the atoms that lie furthest from the defect. The atoms described are any hydroxyl's O, the nearest metal to any H on metal and, where electrons are trapped, the nearby metal or pair of metals whose spheres gain most s electrons in r²SCAN. Beside an H, those must also match the metals that hold the electrons in our DFT code. If that leaves no O or no metal, the most changed one is added, which is that within 4 Å whose 1s level the defect moves most, up or down. In, Ga and Zn count as bonded to O within 2.65, 2.35 and 2.5 Å, and to H within 2.45, 2.2 and 2.25, and H to O within 1.3.", "film's_making": "The film is modelled by 8 cubic, periodic and stoichiometric cells of 171 atoms, with no surface and no hydrogen of their own. A learned potential cooled each from a melt, at 10 K/ps from 1,900 to 700 K, at no pressure. r²SCAN relaxed the cells to zero pressure, though a cube keeps a shear stress of about 1 GPa, and aged them: it put a vacancy (neutral, and +2) or a proton at each O, or a hydride beside each metal atom, relaxed, undid that and relaxed again, and kept any form that was over 0.04 eV lower with no O–O or metal–metal bond. A wider search can still find lower ones. A sputtered or ALD film isn't made so, and its structure may differ.", "known_errors": "An initial-state shift can have the wrong sign beside a defect: in our first 450 or so defects, r²SCAN's hole added 0.4 to 1.0 eV at a hydroxyl, and took 0.3 to 1.0 eV from a metal with trapped electrons, 0.2 ± 0.1 from a hydride's metal and 0.1 ± 0.2 from an O beside a vacancy. Beside a charged defect that was alone, with no free carriers, the shifts would be roughly 0.2 eV higher for each positive charge and lower for each negative one, which can be 100% of them, and that isn't added. The few drawn atoms leave the zero of the shifts with a hole unsure by about 0.04 eV, or 8% of a shift of 0.5 eV. In five defects' cells, a cutoff of 600 eV or four k-points moved r²SCAN's shifts by at most 0.01 eV, or 2% of their mean size. Between gases, such shifts were within about 5% of those of PySCF with all electrons, though each metal had only two or three gases. No larger cell was tried, and no second code has repeated a film.", "lab_check": "Against hydroxyls' measured O 1s shifts in eight crystalline hydroxides and oxyhydroxides, r²SCAN's were 14% (0.16 eV) off on average, mostly too small, which passes our bar of 25%. LAK's and HSE06's were 12% off. In amorphous InGaZnO₄, ZnGa₂O₄ and ZnAl₂O₄, seven separations of O 1s from a metal's line, less the same in that metal's own oxide, were 92% (0.23 eV) off in r²SCAN, which misses that bar, though the sources themselves scatter by 0.1 to 0.3 eV. The shifts of metal–metal bonds in GaSe and InSe had the right sign and were 33% too small, but are too few for a test. No shift at a vacancy or a hydride was checked.", "series": "XPS shifts: added H atoms in amorphous In–Ga–Zn oxide (In:Ga:Zn = 2:1:1)", "cell": {"name": "cell 6, site 99", "atoms_with_no_defect": "In36 Ga18 Zn18 O99", "side_Å": 13.0, "film's_density_g/cm³": 6.1}, "charge": "+1", "hydrogen_is": "a hydroxyl", "atoms_within_4_Å_of_the_defect_or_described_below,_by_their_numbers_in_this_cell,_xyz_in_Å": "H 171: 0.00 0.00 0.00; O 114: 0.75 0.66 0.14; O 145: -1.30 -0.95 -0.28; Ga 36: -0.66 -1.22 -1.98; In 5: -0.58 2.29 0.94; Zn 58: 1.57 1.25 -1.59; In 22: 1.52 -0.04 2.06; O 123: -0.02 0.37 -2.66; O 138: -0.32 0.89 2.56; O 84: 0.44 -1.80 2.18; Zn 61: -3.00 0.05 -0.27; In 30: -1.70 -2.23 1.42; O 99: 0.71 -2.48 -1.81; O 80: -2.56 1.91 0.33; O 89: -0.59 2.87 -1.35; Ga 52: -0.79 2.00 -3.02; O 94: 2.92 0.05 -2.40; O 152: 3.54 -0.40 1.41; O 151: 3.32 1.93 -0.37; O 72: -3.54 -0.94 1.31; O 144: 1.03 3.63 0.95", "atoms": [{"line": "O 1s of atom 114", "is": "a hydroxyl's O", "neighbours_(and_how_many_O_each_metal_has)": "Zn at 2.00 Å (5 O), In at 2.18 Å (6 O), In at 2.25 Å (6 O); H at 1.007 Å", "from_the_defect_Å": 1.01, "in_the_perfect_film": "Zn at 1.95 Å (4 O), In at 2.16 Å (6 O), In at 2.18 Å (6 O), In at 2.24 Å (5 O)", "moved_from_there_Å": 0.88, "initial-state_shift_in_r²SCAN_eV": 0.85, "of_which_the_change_from_the_perfect_film_eV": 0.66, "shift_with_the_hole_eV": {"r²SCAN": 1.41, "LAK": 1.54, "HSE06": 1.43}}, {"line": "Zn 2p of atom 58", "is": "the most changed metal within 4 Å", "neighbours": "O at 1.98, 2.00, 2.11, 2.14 and 2.24 Å; nearest metal Ga at 2.85 Å", "from_the_defect_Å": 2.56, "in_the_perfect_film": "O at 1.95, 1.96, 2.01 and 2.14 Å; nearest metal Ga at 2.80 Å", "moved_from_there_Å": 0.1, "initial-state_shift_in_r²SCAN_eV": -0.04, "of_which_the_change_from_the_perfect_film_eV": -0.17, "shift_with_the_hole_eV": {"r²SCAN": 0.15, "LAK": 0.2, "HSE06": 0.13}}], "other_atoms_within_4_Å": {"columns": "the atom (and its neighbours), its distance from the defect in Å, its initial-state shift in r²SCAN, and the change in that from the perfect film, in eV", "rows": ["O 145 (InGaZn) 1.64 0.16 0.27", "Ga 36 (4 O) 2.41 -0.11 0.04", "In 5 (6 O) 2.54 0.48 0.01", "In 22 (6 O) 2.56 0.13 0.07", "O 123 (Ga2Zn) 2.68 0.17 -0.19", "O 138 (In2Ga) 2.73 -0.22 -0.05", "O 84 (In2GaZn) 2.86 0.07 0.05", "Zn 61 (4 O) 3.01 -0.21 0.03", "In 30 (6 O) 3.15 0.23 0.11", "O 99 (In2Ga) 3.15 0.10 -0.07", "O 80 (In2Zn2) 3.21 0.48 -0.07", "O 89 (In2GaZn) 3.23 -0.09 -0.14", "Ga 52 (4 O) 3.70 0.05 -0.13", "O 94 (In3Zn) 3.78 0.00 -0.24", "O 152 (In3Zn) 3.83 -0.09 -0.04", "O 151 (In3Zn, was In4) 3.85 0.08 -0.22", "O 72 (In2GaZn) 3.89 -0.11 0.06", "O 144 (In3Ga) 3.89 0.53 0.06"]}, "initial-state_shifts_in_r²SCAN_of_the_cell's_98_O_other_than_a_hydroxyl's": {"mean_change_from_the_perfect_film_of_the_12_within_4_Å_eV": -0.05, "greatest_eV": {"here": 0.8, "at_the_same_sites_in_the_perfect_film": 0.85}, "number_over_+0.8_eV": {"here": 0, "at_the_same_sites_in_the_perfect_film": 1}}, "rough_addition_to_the_shifts_beside_the_defect_if_it_were_alone,_with_no_background_or_free_carriers,_as_a_point_charge_in_the_film's_calculated_static_permittivity_eV": 0.19, "mean_seconds_for_one_hole_on_16_vCPUs,_with_the_last_two_starting_from_r²SCAN's_orbitals": {"the start in PBEsol": 289, "r²SCAN": 452, "LAK": 655, "HSE06": 2988}, "run_times": ["r²SCAN ground state, with core levels and field gradients, in VASP, 2 runs (171 to 172 atoms): 719 to 761 s each on 16 vCPUs (AMD EPYC).", "single points with a core hole in r²SCAN, then LAK, then HSE06, in VASP, 2 runs (172 atoms): 3,988 to 4,785 s each on 16 vCPUs (AMD EPYC).", "LAK ground state, with core levels and field gradients, in VASP (172 atoms): 592 s on 16 vCPUs (AMD EPYC).", "HSE06 ground state, with core levels and field gradients, in VASP (172 atoms): 3,217 s on 16 vCPUs (AMD EPYC)."]}